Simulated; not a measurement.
{"formula": "Ba4PdP2", "space_group": "I-42d", "property": "orbital make-up of the electronic states", "method": {"name": "r²SCAN+rVV10, with Löwdin's projections of the states", "program": "our DFT code", "known_error": "In our tests on 61 crystals, our DFT code and VASP agreed within 0.05 eV on a centre and 1 point on a share nine times in ten, but another choice of orbitals often changes a share by 10 to 60% of itself, and typically moves a centre by 0.1 eV, or by 0.3 for an early metal's d and 0.7 for a metal's p."}, "notes": ["Our DFT code projects the states on free atoms' orbitals, made orthogonal by Löwdin's method, and our own script averages over energy, so counts and shares are approximate.", "A shell's centre is the mean energy of the middle 80% of its filled states, over all its element's atoms, and its marks are the means around their 10% and 90% points. Its count includes its share of the bonds, so a formally empty shell has one too.", "Energies are from the valence-band top, and states are counted down to −12 eV, or −17 for Ba 5p and P 3p. A shell may have gaps between its marks, so its centre is a mean and needn't be a level. Weight in a distant band can pull a mark far out, and the centre too.", "The shares of the highest filled and the lowest empty state are means over any states that are degenerate with them. Those within 0.3 eV can differ, since a flatter band nearby can outweigh that state.", "The rest of the states lies in shells that aren't named, such as most elements' outer s, or in no orbital, as between the atoms. Most metals' empty p shells aren't projected on, so their neighbours' counts and shares take in part of that weight.", "The empty d shell of Ba is projected on for the shares, and not for the counts.", "The d shell of Ba is wide enough to take in part of the neighbours' states, so its weight in the filled states can be too high.", "These states are calculated without spin–orbit coupling, which would split Ba 5p."], "caution": "The crystal's structure or ground state is in some doubt; see the notes after the results.", "values": {"filled_shells": {"Ba 5p": {"electrons_per_atom": 6.0, "centre_eV": -13.16, "lower_mark_eV": -13.6, "upper_mark_eV": -12.7}, "Pd 4d": {"electrons_per_atom": 9.7, "centre_eV": -1.9, "lower_mark_eV": -2.0, "upper_mark_eV": -1.6}, "P 3p": {"electrons_per_atom": 4.9, "centre_eV": -0.93, "lower_mark_eV": -1.8, "upper_mark_eV": -0.4}}, "shares_within_0.3_eV_of_the_valence_band_top_percent": {"P 3p": 58, "Ba 5d": 21, "Pd 4d": 2, "the rest": 19}, "shares_within_0.3_eV_of_the_conduction_band_bottom_percent": {"Ba 5d": 82, "P 3p": 4, "Pd 4d": 1, "the rest": 13}, "shares_of_the_highest_filled_state_percent": {"P 3p": 59, "Ba 5d": 15, "Pd 4d": 2, "the rest": 24}, "shares_of_the_lowest_empty_state_percent": {"Ba 5d": 88, "P 3p": 1, "the rest": 10}}, "structure": {"cell": {"a": 9.713, "c": 9.706}, "sites": [["Ba", "16e", 0.0712, 0.1804, 0.3112], ["Pd", "4a", 0, 0, 0], ["P", "8d", 0.3744, 0.25, 0.125]], "relaxed_in": "r²SCAN+rVV10", "starting_structure": "a calculated one from the Alexandria database"}, "ground_state": {"method": "r²SCAN+rVV10", "program": "our DFT code", "energy_above_hull_meV_per_atom": 0, "magnetic_order": "none"}, "notes_on_the_results": {"notes": ["The highest energy at which Ba 5p holds most of the states is −12.74 eV, and the next band begins 4.10 eV above that.", "The remaining notes are on the crystal's structure and ground state.", "At its size, the gap in r²SCAN+rVV10 is typically 20 to 40% too narrow, by our tests, and can be under half the real one."]}, "run_times": {"this_property": ["Our DFT code, r²SCAN+rVV10 single point with density of states, 2 runs (14 atoms, 4×4×4 k-mesh, 8×8×8 k-mesh for the density of states): 56 to 64 s each on 16 vCPUs (AMD EPYC).", "Of these, the runs added for the analysis of the shells (methods run: r²SCAN+rVV10) used 15 vCPU-minutes.", "Of these, the runs added for the analysis of the band edges (methods run: r²SCAN+rVV10) used 17 vCPU-minutes.", "A calculation may also rest on runs that weren't added for it."]}}